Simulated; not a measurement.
{"formula": "HfZrFeIr", "space_group": "F-43m", "property": "optical response and colour of a metal", "method": {"name": "r²SCAN", "program": "dft", "known_error": "In our tests on 21 metals, its reflectance near 633 nm missed the measured one by 4 percentage points in the median, but by 19 to 28 in copper, TiN and AuAl₂, and in an earlier test by 38 in VN."}, "notes": ["The spectrum is that of independent particles, without local fields or spin–orbit coupling. The free electrons' damping isn't calculated, but taken as 0.1 eV. The transitions between bands are smeared by 0.1 eV, and their lifetimes, which would smooth peaks and dips, are left out.", "A reflectance is a flat surface's at normal incidence, and the colour is that of its mirror reflection in daylight. They and ε are means over polarisations. The film is free-standing and has that mean ε, and the sunlight is AM1.5G. The sphere is far smaller than the wavelength, and a value for a range is a mean over photon energy.", "These are the figures of the magnetic order that is given, and can change much with that order. The plasma energy and colour can be far off if the moments are false.", "The lowest plasmon is taken as the first energy at which ε₁ rises through zero with an ε₂ under 2, or under 5 if that zero is sharp. The strongest peak of energy loss can lie far higher. Over 8 eV ε₁ often grazes zero, so the plasmon can be many eV wide, and another zero could have counted. Its energy hasn't been tested against measurement.", "The remaining notes are on the crystal's structure and ground state.", "r²SCAN puts the magnetic metals Cr, Fe and Co too low in energy beside many of their compounds, so one that has been made can seem unstable, most of all where that element is among its competing phases.", "r²SCAN can give a metal moments that are too large, or that the real one lacks, and can choose the wrong order."], "values": {"unscreened_plasma_energy_of_free_electrons_eV": 4.0, "lowest_plasmon_eV": 13.33, "interband_onset_eV": null, "reflectance_percent": {"450 nm": 50, "550 nm": 47, "633 nm": 50, "650 nm": 51}, "permittivity_at_633_nm": {"ε1": 2.5, "ε2": 18}, "interband_ε2": {"0.5 eV": 50, "0.75 eV": 43, "1 eV": 31, "1.25 eV": 25, "1.5 eV": 27, "2 eV": 17, "3 eV": 16, "5 eV": 12}, "colour_CIELAB": {"L*": 75, "a*": 1, "b*": -2, "C*": 2}, "sunlight_absorbed_by_an_opaque_piece_percent": 45, "daylight_through_a_10_nm_film_percent": 25, "absorption_of_a_small_sphere_in_water_um2_per_um3": {"400 to 700 nm": 13, "700 to 1350 nm": 5.3}, "mean_interband_ε2_from_800_to_2500_nm": 34}, "structure": {"cell": {"a": 6.476}, "sites": [["Hf", "4a", 0, 0, 0], ["Zr", "4b", 0.5, 0.5, 0.5], ["Fe", "4c", 0.25, 0.25, 0.25], ["Ir", "4d", 0.75, 0.75, 0.75]], "relaxed_in": "r²SCAN", "starting_structure": "a calculated one from the Alexandria database"}, "ground_state": {"method": "r²SCAN", "program": "dft", "energy_above_hull_meV_per_atom": 55, "magnetic_order": "ferromagnetic"}, "notes_on_the_results": {"notes": ["The mean ε₁ first rises through zero at 1.18 eV, but with an ε₂ of 26 that is too damped to count as a plasmon. The lowest zero that is sharp, or has little loss, is the plasmon at 13.33 eV.", "Up to 8 eV, the mean ε₂ of the transitions between bands has a local peak of 14 at 5.3 eV. It is already over 1 at 0.3 eV, the lowest energy that is looked at, so no onset is given. A clear window, in which it stays under 1 just above the plasmon, is looked for only where the plasmon lies under 5 eV.", "Between 0.5 and 5 eV, a small sphere of it in water absorbs with its most prominent peak at 4.44 eV, where its cross-section for each volume is 39 μm² per μm³ and ε is 0.81 + 10i. The sphere's plasmon needs ε₁ near −3.5 and a small ε₂."]}, "run_times": {"this_property": ["r²SCAN single point with independent-particle optics (4 atoms, 3,456 k-points, 78 bands, k·p interpolation between the k-points, spin-polarised): 1.9 min on 4 vCPUs (AMD EPYC)."]}}